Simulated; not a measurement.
{"formula": "Zr2Co2In", "space_group": "P4/mbm", "property": "dilute substitutional solute", "of": {"solute": "Cu"}, "method": {"name": "r²SCAN supercell, relaxed in a fixed cell and corrected for its strain", "program": "dft", "known_error": "In pure non-magnetic metals, plain r²SCAN missed 22 measured heats of solution by 0.13 eV on average and up to 0.5, 32 changes of volume by 0.6 Å³ and up to 3.8, with transition metals' the worst, and 18 bindings with a vacancy by 0.07 eV and up to 0.2, and all three heats at saturation were 0.3 to 0.7 eV too high; no compound was checked; no magnet was checked in this functional."}, "notes": ["One atom of Cu took the place of one of Co or In or Zr in an antiferromagnetic supercell of 60 atoms that repeats every 10.2 Å, and the atoms were relaxed in the fixed cell. Each of three unlike sites was calculated.", "The remaining notes are on the crystal's structure and ground state.", "r²SCAN puts the magnetic metals Cr, Fe and Co too low in energy beside many of their compounds, so one that has been made can seem unstable, most of all where that element is among its competing phases.", "r²SCAN can give a metal moments that are too large, or that the real one lacks, and can choose the wrong order."], "values": {"replaces": "Co", "heat_of_solution_from_its_element_eV": -0.2, "chemical_potential_of_the_replaced_atom_for_that_heat_from_its_element_eV": -0.11, "heat_of_solution_at_saturation_eV": -0.06, "change_of_volume_Å3_per_solute_atom": 0.6}, "structure": {"cell": {"a": 7.23, "c": 3.336}, "sites": [["Zr", "4g", 0.1738, 0.6738, 0], ["Co", "4h", 0.3826, 0.8826, 0.5], ["In", "2b", 0, 0, 0.5]], "relaxed_in": "r²SCAN", "starting_structure": "a calculated one from the Materials Project"}, "ground_state": {"method": "r²SCAN", "program": "dft", "energy_above_hull_meV_per_atom": 1, "magnetic_order": "antiferromagnetic"}, "notes_on_the_results": {"notes": ["Its heat of solution on Co is −0.20 eV, counted from fcc Cu (space group Fm-3m), so dissolving it gives off heat. That is for the growth of the host that favours the solute most, with a chemical potential, counted from the element at 0 K, of −0.11 eV for Co, in equilibrium with solid ZrCo from the Materials Project, solid Co₂ZrIn from the Materials Project and solid Zr₅Co₂In₄ (structure by analogy). The heat would be 0.91 eV on In and 1.92 eV on Zr, in the growth that favours each. At saturation the heat on Co is −0.06 eV, with chemical potentials, counted from the elements at 0 K, of −0.14 eV for Cu and −0.11 eV for Co, in equilibrium with solid ZrCo from the Materials Project, solid Co₂ZrIn from the Materials Project, solid Zr₅Co₂In₄ (structure by analogy) and solid Zr₂Co₃Cu₄ (structure by analogy). That heat depends on how stable solid Zr₅Co₂In₄ and solid Zr₂Co₃Cu₄ really are, for which only a predicted structure was used. With little or no cost even then, it may dissolve far beyond the dilute limit, or form a compound that isn't listed.", "With the Cu on Co, relaxing moves the nearest atoms: 1 Co by 0.02 Å outwards; 6 Zr by 0.03 Å outwards on average. The Cu ends 0.08 Å off the site, and as nearest neighbours has 1 Co at 2.51 Å, 6 Zr at 2.72 to 2.76 Å and 2 In at 2.86 Å. By the cell's stress and the host's bulk modulus, each atom of Cu would swell the crystal by 0.6 Å³, or 4% of a mean atom's volume. The Cu itself has next to no moment. The cell has a net moment of 0.87 μB.", "On In the Cu would change the volume by −7.6 Å³, and has 4 Co at 2.86 Å, 8 Zr at 3.09 Å and 2 In at 3.36 Å. On Zr it would change the volume by −8.0 Å³, and has 6 Co at 2.61 Å and 4 In at 3.12 Å.", "No site between the atoms was calculated. Each cell was relaxed again after the Cu had been pushed 0.3 Å off its place, so that no symmetry could hold it. That gained no more than 0.02 eV. A lower form may still have been missed. Zero-point motion and the entropy of vibrations are left out."]}, "run_times": {"this_property": ["Choice of a supercell: 2 s on 16 vCPUs (Intel Xeon).", "r²SCAN single point, 12 runs (spin-polarised): from 21 s (10 atoms, 882 k-points) to 6.3 min (60 atoms, 147 k-points) on 16 vCPUs, summing to 24 min.", "r²SCAN relaxation in a fixed cell, 9 runs (60 atoms, 16 k-points, spin-polarised): from 71 s (4 steps) to 3.8 min (5 steps) on 16 vCPUs, summing to 22 min.", "Together these used 12 vCPU-hours.", "Its runs, timed or not, include those on the perfect crystal, but not any shared ones behind its elements' energies and its competing phases."]}}